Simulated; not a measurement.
{"formula": "SrPt2Al9", "space_group": "I4_1/amd", "property": "relaxed structure and formation energy", "method": {"name": "r²SCAN", "program": "dft", "known_error": "On alloys and other crystals with few anions or none in our tests, it missed measured formation enthalpies by 0.05 eV per atom and volumes by 1.5% on average. Its competing phases and elements may have used any of our builds. Put on one zero, their energies agreed within 0.13 meV per atom in nine of ten, but about one magnetic run in fifty ended in another state."}, "notes": ["A learned potential took the relaxation's first steps, and DFT finished it. No distortion of lower symmetry was looked for, except any that an order of spins or orbitals brings, so the crystal may be unstable against one.", "The values with spin–orbit coupling rest on a further run, with no atom moved. All the others leave it out.", "The hull is built from a list of measured and predicted phases of these elements, in the same method. Most of those were relaxed by a learned potential and then loosely by DFT, which in a few left the potential's cell as it was.", "In our tests the cohesive energies of 22 transition metals missed by 0.4 eV per atom on average, and a compound carries its elements' errors in proportion.", "The states at the Fermi level are averaged over about 0.1 eV.", "A label such as Al1 counts that element's sites, in the structure's order.", "The formation energy is relative to fcc Sr (ferromagnetic in r²SCAN, unlike the real metal; the moments lower that metal by about 8 meV per Sr atom), fcc Pt and fcc Al.", "Our list of phases has no other structure of this formula, so none was compared."], "structure": {"origin_choice": 2, "cell": {"a": 10.733, "c": 7.194}, "sites": [["Sr", "4a", 0, 0.75, 0.125], ["Pt", "8d", 0, 0, 0.5], ["Al", "4b", 0, 0.25, 0.375], ["Al", "32i", 0.1225, 0.0479, 0.1837]], "relaxed_in": "r²SCAN", "before_relaxation": {"source": "a calculated one from the Alexandria database", "space_group": "I4_1/amd", "origin_choice": 2, "cell": {"a": 10.732, "c": 7.355}, "sites": [["Sr", "4a", 0, 0.75, 0.125], ["Pt", "8d", 0, 0, 0.5], ["Al", "4b", 0, 0.25, 0.375], ["Al", "32i", 0.1224, 0.0471, 0.1831]]}}, "values": {"formation_energy_eV_per_atom": -0.549, "energy_above_hull_meV_per_atom": 59, "cohesive_energy_eV_per_atom": 4.34, "band_gap_eV": 0.0, "states_at_fermi_level_per_eV_per_atom": 0.32, "unenhanced_sommerfeld_coefficient_mJ_per_K2_per_mol_of_atoms": 0.74, "density_g_per_cm3": 5.78, "volume_Å3_per_atom": 17.27, "magnetic_order": "none", "formation_energy_with_spin_orbit_eV_per_atom": -0.544, "band_gap_with_spin_orbit_eV": 0.0, "states_at_fermi_level_with_spin_orbit_per_eV_per_atom": 0.31, "dimensions_of_bonding": 3, "is_polar": false, "nearest_neighbours_Å": {"Pt–Al": 2.61, "Sr–Al": 3.37}, "neighbours": {"Sr": "18 Al (8 at 3.37, 8 at 3.48 and 2 at 3.60 Å)", "Pt": "10 Al (4 at 2.61, 4 at 2.68 and 2 at 2.83 Å)", "Al1": "4 Pt at 2.83 Å, 8 Al at 2.89 Å and 2 Sr at 3.60 Å", "Al2": "2 Pt at 2.61 and 2.68 Å, 8 Al at 2.63 to 3.01 Å and 2 Sr at 3.37 and 3.48 Å"}, "shortest_distances_of_other_pairs_Å": {"Sr–Pt": 3.81}, "lowest_mixture_of_other_formulas": [{"formula": "SrPt3Al9", "space_group": "R32", "share_of_atoms": 0.722, "formation_energy_eV_per_atom": -0.792, "structure_is_by_analogy": true}, {"formula": "SrAl4", "space_group": "I4/mmm", "share_of_atoms": 0.139, "formation_energy_eV_per_atom": -0.26, "structure_is_from": "the Materials Project"}, {"formula": "Al", "share_of_atoms": 0.139}], "energy_above_that_mixture_meV_per_atom": 59}, "notes_on_the_results": {"notes": ["No moments survive from a start with parallel spins."]}, "run_times": {"relaxation_and_ground_state": ["The learned potential PET-MAD, first guess at the structure, which DFT may not use (24 atoms): 16 s on 4 vCPUs (AMD EPYC).", "r²SCAN single point, 2 runs (24 atoms): 12 s (96 k-points, light settings) and 35 s (32 k-points, spin-polarised) on 4 vCPUs (AMD EPYC).", "r²SCAN single point, 2 runs (24 atoms): 11 s (256 k-points) and 13 s (96 k-points, spin-polarised, light settings) on 16 vCPUs (AMD EPYC).", "r²SCAN relaxation, 2 runs (24 atoms): 12 s (96 k-points, 5 steps) and 13 s (256 k-points, 4 steps) on 16 vCPUs (AMD EPYC).", "r²SCAN single point with band energies (24 atoms, 108 k-points, bands at 72 k-points): 9 s on 16 vCPUs (AMD EPYC).", "r²SCAN single point with density of states (24 atoms, 45 k-points, 360-point k-mesh for the density of states): 12 s on 16 vCPUs (AMD EPYC).", "r²SCAN+SOC single point with density of states (24 atoms, 45 k-points, 360-point k-mesh for the density of states): 32 s on 16 vCPUs (AMD EPYC).", "Together these used 31 vCPU-minutes."]}}